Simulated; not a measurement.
{"material": "amorphous C₆₆H₃₄ at 2.547 g/cm³", "family": "covalent amorphous films", "design": {"base": "C", "second": "H", "second_percent": 34, "third": null, "third_percent": 0, "fourth": null, "fourth_percent": 0, "packing": 95}, "nominal_atomic_percent": {"C": 66.0, "H": 34.0}, "method": "One cell of this glass, which learned potentials quenched from the melt and DFT then relaxed. One cell's values scatter about the glass's. Springs hindered gas molecules from forming while it was hot, and where there is Si they also hinder any O from bonding to C or H. The density is an input. So fast a quench leaves far more dangling bonds than a real film has, and the composition may really crystallise or unmix. VASP then calculated the cells in r²SCAN+rVV10 at one k-point, without spin. A cell counts as relaxed if no force is over 0.15 eV/Å. A learned potential proposes how the ions follow a strain or a field, and directions in which it slides are pinned. That can leave one cell's modulus a fifth too high. The moduli are Voigt's averages, an upper bound. Neighbours are counted within 0.4 Å of the sum of their covalent radii but not across four-membered rings, and their means are over the atoms other than hydrogen. The mean bond length averages each kind of bond's median, and leaves out bonds to hydrogen. The formation energy is from the elements' crystals and molecules, whose runs had their own cutoff and k-meshes, with no correction. The electrons' responses are plain r²SCAN's. The spectrum is of independent electrons on a finer mesh, with the empty bands raised by HSE06's shift. The index is at 633 nm, from ε∞ in a finite field, with that spectrum's dispersion. A defect's absorption can pull a cell's index below √ε∞.", "check_against_measurements": {"summary": "Against measurements on deposited films, at their measured densities, this method's mean error, and its root-mean-square error in a change, were: Young's modulus 15% high and 31% (9 cases, and 4 with no value); index 31% high and 76% (10 cases, and 7 with no value); dielectric constant κ 4% low and 23% (13 cases, and 1 with no value). Over amorphous materials of all sorts, they were 1% high and 2% for 50 bond lengths, and 1% high and 13% for 53 coordination numbers. The index did no better than predicting no change. No formation energy or thermal conductivity was compared.", "properties": {"Young's modulus": {"bar": "missed, with an error in a change of 31%, against a bar of 22% and 143% for predicting no change", "least_change_taken_as_resolved": "37%"}, "dielectric constant κ": {"bar": "missed, with an error in a change of 23%, against a bar of 15% and 40% for predicting no change", "least_change_taken_as_resolved": "27%"}, "mean bond length": {"bar": "missed, with an error in a change of 2.7% among films, against a bar of 2% and 22% for predicting no change", "least_change_taken_as_resolved": "4%"}, "mean coordination number": {"bar": "missed, with an error in a change of 13% (15% among films), against a bar of 10% and 69% for predicting no change", "least_change_taken_as_resolved": "17%"}}, "failed": {"refractive index": "an error in a change of 76%, against a bar of 3.5% and 18% for predicting no change"}}, "atoms_in_the_cell": {"C": 86, "H": 44}, "density_g_per_cm3": 2.547, "youngs_modulus_gpa": 409.898, "mean_coordination": 3.674, "mean_bond_length_angstrom": 1.51, "formation_energy_ev_per_atom": 0.311, "pressure_gpa": 20.083, "bulk_modulus_gpa": 261.569, "shear_modulus_gpa": 165.439, "failures": [], "structure_from_the_learned_potential": {"cubic_cell_side_angstrom": 8.889, "positions_angstrom": {"C": [[2.347, 6.423, 4.698], [5.659, 3.581, 5.461], [6.466, 1.423, 4.542], [1.778, 0.296, 4.608], [7.513, 6.303, 5.425], [2.228, 3.353, 1.304], [4.233, 8.714, 6.86], [0.66, 3.079, 1.001], [8.243, 8.531, 8.373], [3.145, 4.432, 0.737], [3.381, 7.318, 5.168], [4.106, 1.783, 5.382], [8.622, 2.04, 5.626], [6.817, 3.924, 1.682], [3.259, 7.634, 6.685], [0.16, 5.667, 0.736], [5.12, 2.562, 0.641], [8.777, 4.235, 0.443], [7.164, 7.496, 4.567], [6.558, 2.397, 3.387], [0.397, 4.441, 5.541], [4.984, 6.085, 7.287], [5.382, 3.154, 3.143], [4.402, 4.755, 1.623], [7.824, 6.185, 1.499], [2.163, 1.037, 2.294], [5.744, 7.932, 4.837], [0.529, 0.418, 0.099], [1.959, 0.656, 6.105], [4.908, 3.852, 4.201], [7.401, 6.683, 6.911], [0.996, 6.841, 5.213], [5.599, 8.274, 6.31], [0.871, 7.298, 6.724], [5.014, 7.108, 0.746], [6.005, 7.16, 7.294], [3.083, 7.914, 3.01], [0.8, 1.502, 6.539], [2.87, 5.235, 7.418], [8.423, 7.679, 7.313], [3.571, 5.671, 2.54], [5.107, 5.64, 0.699], [1.121, 2.417, 7.656], [1.937, 8.281, 7.016], [8.173, 8.594, 4.737], [8.865, 5.782, 4.966], [7.163, 5.213, 2.421], [3.562, 6.538, 7.64], [3.702, 4.322, 8.239], [2.636, 8.177, 0.553], [3.443, 1.054, 6.465], [1.595, 1.359, 3.527], [4.679, 6.924, 4.476], [3.159, 3.02, 5.299], [4.166, 0.831, 4.178], [5.327, 3.581, 1.756], [3.117, 8.602, 4.287], [0.371, 1.969, 8.847], [2.76, 5.214, 3.829], [7.389, 4.057, 0.343], [0.832, 2.666, 3.569], [5.16, 5.014, 8.296], [0.66, 8.138, 4.45], [2.835, 2.014, 1.416], [3.428, 6.958, 0.269], [1.3, 6.078, 1.566], [6.873, 0.155, 1.579], [7.452, 2.815, 2.463], [5.107, 7.614, 2.1], [2.563, 8.588, 1.944], [2.723, 5.852, 1.206], [5.821, 2.731, 8.372], [5.581, 0.288, 3.97], [4.051, 1.647, 0.927], [1.812, 8.674, 8.487], [3.547, 4.133, 4.435], [5.965, 7.714, 8.68], [5.58, 2.122, 5.735], [4.205, 6.944, 3.008], [0.034, 3.188, 4.745], [5.862, 8.694, 2.492], [6.405, 4.067, 8.168], [8.866, 2.535, 2.304], [5.977, 1.807, 7.249], [7.818, 0.979, 4.952], [6.973, 8.517, 0.267]], "H": [[0.642, 7.873, 3.39], [6.259, 5.642, 2.841], [2.161, 2.396, 7.93], [2.917, 5.064, 6.355], [0.021, 1.464, 2.156], [6.685, 3.916, 5.395], [0.87, 3.45, 7.481], [6.767, 5.551, 5.217], [4.307, 0.607, 0.938], [7.216, 7.175, 3.536], [6.896, 4.148, 7.216], [1.568, 3.417, 3.394], [7.976, 3.477, 4.317], [6.38, 0.094, 6.466], [3.727, 3.309, 7.885], [1.111, 5.627, 2.525], [1.436, 4.466, 5.802], [5.009, 5.919, 4.687], [3.937, 1.405, 3.293], [7.939, 2.476, 6.355], [7.769, 4.926, 3.257], [1.104, 6.408, 7.291], [7.098, 6.426, 0.744], [3.421, 1.667, 7.357], [2.198, 3.728, 2.306], [2.17, 2.657, 5.102], [8.76, 4.349, 6.492], [1.794, 4.818, 3.559], [4.376, 8.807, 7.934], [7.018, 1.504, 7.27], [7.64, 5.792, 7.495], [8.837, 5.711, 3.888], [3.081, 3.317, 6.335], [0.484, 0.143, 1.152], [0.152, 0.762, 6.982], [5.475, 0.962, 7.636], [5.165, 4.089, 6.259], [0.168, 6.243, 8.711], [1.851, 5.149, 7.773], [4.903, 5.66, 6.307], [8.07, 7.12, 1.989], [8.189, 2.1, 8.684], [7.67, 0.744, 1.95], [1.138, 7.127, 1.756]]}}, "structure_relaxed_by_dft": {"cubic_cell_side_angstrom": 8.889, "positions_angstrom": {"C": [[2.363, 6.396, 4.708], [5.626, 3.614, 5.51], [6.46, 1.454, 4.593], [1.79, 0.286, 4.614], [7.518, 6.328, 5.427], [2.21, 3.308, 1.333], [4.241, 8.704, 6.881], [0.649, 3.062, 1.048], [8.313, 8.551, 8.389], [3.099, 4.379, 0.746], [3.399, 7.316, 5.164], [4.108, 1.805, 5.407], [8.633, 2.052, 5.659], [6.825, 3.884, 1.691], [3.256, 7.623, 6.665], [0.11, 5.647, 0.583], [5.106, 2.609, 0.669], [8.754, 4.183, 0.355], [7.175, 7.512, 4.558], [6.537, 2.431, 3.429], [0.381, 4.448, 5.57], [4.954, 6.106, 7.256], [5.364, 3.234, 3.177], [4.323, 4.8, 1.593], [7.792, 6.137, 1.35], [2.156, 0.998, 2.276], [5.759, 7.952, 4.847], [0.618, 0.388, 0.121], [1.975, 0.654, 6.115], [4.9, 3.91, 4.245], [7.41, 6.705, 6.912], [1.004, 6.836, 5.232], [5.609, 8.287, 6.336], [0.881, 7.3, 6.723], [5.427, 7.106, 0.863], [6.018, 7.176, 7.314], [3.185, 7.963, 2.992], [0.815, 1.504, 6.559], [2.831, 5.177, 7.348], [8.441, 7.7, 7.316], [3.511, 5.696, 2.522], [4.735, 5.886, 0.605], [1.139, 2.406, 7.689], [1.954, 8.274, 7.012], [8.181, 8.612, 4.725], [8.866, 5.79, 4.983], [7.232, 5.196, 2.359], [3.5, 6.491, 7.567], [3.671, 4.305, 8.215], [2.733, 8.072, 0.548], [3.448, 1.053, 6.482], [1.609, 1.345, 3.514], [4.702, 6.931, 4.473], [3.137, 3.027, 5.308], [4.174, 0.859, 4.196], [5.305, 3.65, 1.767], [3.128, 8.601, 4.292], [0.408, 1.933, 8.878], [2.719, 5.234, 3.765], [7.366, 3.98, 0.346], [0.831, 2.67, 3.585], [5.055, 5.073, 8.286], [0.679, 8.136, 4.451], [2.832, 1.974, 1.417], [3.34, 6.702, 0.221], [1.187, 5.978, 1.523], [6.941, 0.218, 1.602], [7.43, 2.819, 2.502], [5.281, 7.594, 2.139], [2.625, 8.542, 1.93], [2.579, 5.767, 1.172], [5.837, 2.807, 8.411], [5.597, 0.325, 3.994], [4.068, 1.652, 0.918], [1.892, 8.616, 8.505], [3.509, 4.166, 4.431], [6.069, 7.75, 8.717], [5.584, 2.153, 5.772], [4.246, 6.957, 2.992], [0.035, 3.196, 4.774], [5.934, 8.745, 2.528], [6.327, 4.218, 8.228], [8.855, 2.537, 2.337], [5.971, 1.859, 7.291], [7.823, 0.995, 4.974], [7.061, 8.615, 0.282]], "H": [[0.653, 7.867, 3.386], [6.371, 5.629, 2.862], [2.182, 2.377, 7.968], [2.903, 4.971, 6.3], [0.001, 1.469, 2.211], [6.649, 3.972, 5.477], [0.896, 3.447, 7.534], [6.764, 5.582, 5.211], [4.352, 0.611, 0.859], [7.229, 7.165, 3.529], [6.8, 4.305, 7.262], [1.551, 3.433, 3.417], [7.967, 3.469, 4.353], [6.373, 0.128, 6.494], [3.744, 3.291, 7.864], [0.94, 5.425, 2.421], [1.418, 4.474, 5.837], [5.044, 5.928, 4.68], [3.941, 1.44, 3.312], [7.947, 2.476, 6.397], [7.934, 4.934, 3.13], [1.113, 6.404, 7.283], [7.047, 6.219, 0.602], [3.411, 1.653, 7.385], [2.241, 3.666, 2.344], [2.177, 2.633, 5.041], [8.735, 4.353, 6.521], [1.748, 4.854, 3.505], [4.383, 8.767, 7.959], [7.0, 1.507, 7.335], [7.691, 5.815, 7.479], [8.836, 5.727, 3.905], [2.977, 3.311, 6.34], [0.542, 0.115, 1.177], [0.18, 0.757, 6.991], [5.421, 1.035, 7.677], [5.107, 4.093, 6.316], [0.219, 6.259, 8.597], [1.806, 5.092, 7.69], [4.939, 5.704, 6.262], [7.967, 7.122, 1.773], [8.218, 2.025, 8.712], [7.741, 0.803, 1.964], [1.054, 7.024, 1.784]]}}, "run_times": ["melt and quenches on learned NEPs in LAMMPS, and an anneal on PET-MAD-S 1.6, 6 runs (129 to 130 atoms): 7,716 to 8,298 s each on 4 vCPUs (AMD EPYC).", "r²SCAN+rVV10 relaxation in VASP, 6 runs (129 to 130 atoms): 382 to 1,100 s each on 16 vCPUs (AMD EPYC).", "a step, with no result, 4 runs: 64 to 3,761 s each on 16 vCPUs (AMD EPYC).", "r²SCAN+rVV10 elastic constants in VASP, 6 runs (129 to 130 atoms): 673 to 1,061 s each on 16 vCPUs (AMD EPYC).", "HSE06 levels in VASP, 4 runs (129 to 130 atoms): 75 to 560 s each on 16 vCPUs (AMD EPYC).", "r²SCAN optical spectrum in VASP, 4 runs (129 to 130 atoms): 302 to 661 s each on 16 vCPUs (AMD EPYC, Intel Xeon)."]}